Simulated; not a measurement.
{"formula": "Y2Zn3In3", "space_group": "Pmmm", "property": "optical response and colour of a metal", "method": {"name": "r²SCAN", "program": "dft", "known_error": "In our tests on 21 metals, its reflectance near 633 nm missed the measured one by 4 percentage points in the median, but by 19 to 28 in copper, TiN and AuAl₂, and in an earlier test by 38 in VN."}, "notes": ["The spectrum is that of independent particles, without local fields or spin–orbit coupling. The free electrons' damping isn't calculated, but taken as 0.1 eV. The transitions between bands are smeared by 0.1 eV, and their lifetimes, which would smooth peaks and dips, are left out.", "A reflectance is a flat surface's at normal incidence, and the colour is that of its mirror reflection in daylight. They and ε are means over polarisations. The film is free-standing and has that mean ε, and the sunlight is AM1.5G. The sphere is far smaller than the wavelength, and a value for a range is a mean over photon energy.", "The lowest plasmon is taken as the first energy at which ε₁ rises through zero with an ε₂ under 2, or under 5 if that zero is sharp. The strongest peak of energy loss can lie far higher. Over 8 eV ε₁ often grazes zero, so the plasmon can be many eV wide, and another zero could have counted. Its energy hasn't been tested against measurement."], "values": {"unscreened_plasma_energy_of_free_electrons_eV": 5.24, "least_unscreened_plasma_energy_over_polarisations_eV": 4.88, "polarisation_of_plasmon_and_onset": "along a", "lowest_plasmon_eV": 12.55, "interband_onset_eV": null, "reflectance_percent": {"450 nm": 68, "550 nm": 69, "633 nm": 68, "650 nm": 68}, "permittivity_at_633_nm": {"ε1": -12, "ε2": 33}, "interband_ε2": {"0.5 eV": 31, "0.75 eV": 26, "1 eV": 27, "1.25 eV": 31, "1.5 eV": 40, "2 eV": 31, "3 eV": 10, "5 eV": 7.6}, "plasmonic_quality_−ε1/ε2_at_633_nm": 0.37, "colour_CIELAB": {"L*": 87, "a*": -1, "b*": 1, "C*": 1}, "sunlight_absorbed_by_an_opaque_piece_percent": 34, "daylight_through_a_10_nm_film_percent": 15, "width_of_hyperbolic_range_eV": 0.0, "absorption_of_a_small_sphere_in_water_um2_per_um3": {"400 to 700 nm": 13, "700 to 1350 nm": 3.9}, "mean_interband_ε2_from_800_to_2500_nm": 30}, "structure": {"cell": {"a": 4.376, "b": 4.431, "c": 8.873}, "sites": [["Y", "2q", 0, 0, 0.2448], ["Zn", "1b", 0.5, 0, 0], ["Zn", "2t", 0.5, 0.5, 0.2358], ["In", "1d", 0.5, 0, 0.5], ["In", "1e", 0, 0.5, 0], ["In", "1g", 0, 0.5, 0.5]], "relaxed_in": "r²SCAN", "starting_structure": "a calculated one from the Alexandria database"}, "ground_state": {"method": "r²SCAN", "program": "dft", "energy_above_hull_meV_per_atom": 92, "magnetic_order": "none"}, "notes_on_the_results": {"notes": ["The free electrons' plasma energy is 5.24 eV (5.5 along a, 5.3 along b and 4.9 along c). The plasmon is given for light polarised along a, where the crystal conducts best. That polarisation's ε₁ first rises through zero at 1.08 eV, but with an ε₂ of 29 that is too damped to count as a plasmon. The lowest zero that is sharp, or has little loss, is the plasmon at 12.55 eV.", "Up to 8 eV, the mean ε₂ of the transitions between bands has a local peak of 41 at 1.6 eV. For light polarised along a, the ε₂ of the transitions between bands is already over 1 at 0.3 eV, the lowest energy that is looked at, so no onset is given. A clear window, in which it stays under 1 just above the plasmon, is looked for only where the plasmon lies under 5 eV.", "The absorption of a small sphere of it in water has no strong, clear peak between 0.5 and 5 eV, but rises to 70 μm² per μm³ by 5 eV. The sphere's plasmon needs ε₁ near −3.5 and a small ε₂.", "From 1.58 eV to 1.66 eV, ε₁ is negative for one polarisation and positive for another, and that is the widest of several such stretches. But to count as hyperbolic it has to be larger in size than ε₂ in both, and no such range is 0.05 eV wide. Within that stretch it comes nearest at 1.62 eV, where ε is −1.8 + 41i along a, 0.51 + 43i along b and 2.2 + 43i along c."]}, "run_times": {"this_property": ["r²SCAN single point with independent-particle optics (8 atoms, 392 k-points, 196-point k-mesh for the optics, 111 bands, k·p interpolation between the k-points): 2.3 min on 4 vCPUs (Intel Xeon)."]}}